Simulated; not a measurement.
{"formula": "C17H15BrO2", "space_group": "P2_1", "property": "electric field gradients and quadrupole couplings", "method": {"name": "r²SCAN+rVV10", "program": "dft", "known_error": "In our tests on 74 crystals, 83 quadrupole couplings of various elements lay typically 10% from the measured ones, and within 25% four times in five, though small ones can be far off."}, "notes": ["The gradients are for atoms at rest. Vzz is the tensor's principal value of largest size. A coupling is the size of eQVzz/h, for the isotope's tabulated quadrupole moment Q (Stone, IAEA, INDC(NDS)-0833, 2021). A site's number counts its element's sites in the structure's order.", "Our tests had no ²H. Where water or a CH₃, NH₃ or NH₄ group turns, a measured coupling is an average, and can be far smaller.", "The remaining notes are on the crystal's structure and ground state.", "In a crystal of molecules, the gap in r²SCAN+rVV10 was typically 35 to 45% narrower than by G₀W₀ in our tests."], "structure": {"cell": {"a": 3.935, "b": 9.508, "c": 17.862, "beta": 92.12}, "sites": [["C", "2a", 0.0194, 0, 0.1133], ["C", "2a", 0.0364, 0.1081, 0.6548], ["C", "2a", 0.0942, 0.9825, 0.0388], ["C", "2a", 0.1265, 0.8981, 0.1658], ["C", "2a", 0.1285, 0.519, 0.7324], ["C", "2a", 0.1258, 0.0379, 0.5901], ["C", "2a", 0.1259, 0.0541, 0.7252], ["C", "2a", 0.2064, 0.4832, 0.6527], ["C", "2a", 0.2821, 0.8665, 0.0144], ["C", "2a", 0.2868, 0.9135, 0.8749], ["C", "2a", 0.3165, 0.7822, 0.1429], ["C", "2a", 0.3113, 0.9139, 0.5977], ["C", "2a", 0.3098, 0.929, 0.7318], ["C", "2a", 0.3784, 0.8437, 0.9386], ["C", "2a", 0.3925, 0.7676, 0.0687], ["C", "2a", 0.406, 0.8597, 0.6669], ["C", "2a", 0.4192, 0.8622, 0.8045], ["H", "2a", -0.0264, 0.614, 0.737], ["H", "2a", 0.0041, 0.0609, -0.0014], ["H", "2a", 0.0257, 0.9651, 0.3813], ["H", "2a", 0.0512, 0.0784, 0.5353], ["H", "2a", 0.0525, 0.1112, 0.7744], ["H", "2a", 0.1071, 0.7051, 0.3497], ["H", "2a", 0.1211, 0.5915, 0.8695], ["H", "2a", 0.1073, 1.0001, 0.8746], ["H", "2a", 0.3453, 0.5688, 0.6271], ["H", "2a", 0.3637, 0.3888, 0.6512], ["H", "2a", 0.3612, 0.5335, 0.7667], ["H", "2a", 0.4078, 0.7074, 0.1847], ["H", "2a", 0.4497, 0.2554, 0.0691], ["H", "2a", 0.4412, 0.2656, 0.3273], ["H", "2a", 0.4565, 0.1787, 0.9486], ["O", "2a", 0.0597, 0.9014, 0.2391], ["O", "2a", 0.3815, 0.2621, 0.1967], ["Br", "2a", 0.4488, 0.8168, 0.5107]], "relaxed_in": "r²SCAN+rVV10", "starting_structure": "a measured one from the Crystallography Open Database"}, "values": {"sites": {"C1": {"Vzz_1e21_V_per_m2": 2.27, "asymmetry": 0.33}, "C2": {"Vzz_1e21_V_per_m2": 3.05, "asymmetry": 0.06}, "C3": {"Vzz_1e21_V_per_m2": 3.07, "asymmetry": 0.12}, "C4": {"Vzz_1e21_V_per_m2": -3.65, "asymmetry": 0.13}, "C5": {"Vzz_1e21_V_per_m2": 4.92, "asymmetry": 0.11}, "C6": {"Vzz_1e21_V_per_m2": 2.87, "asymmetry": 0.23}, "C7": {"Vzz_1e21_V_per_m2": 3.05, "asymmetry": 0.07}, "C8": {"Vzz_1e21_V_per_m2": 0.58, "asymmetry": 0.13}, "C9": {"Vzz_1e21_V_per_m2": 2.11, "asymmetry": 0.26}, "C10": {"Vzz_1e21_V_per_m2": 1.76, "asymmetry": 0.57}, "C11": {"Vzz_1e21_V_per_m2": 2.05, "asymmetry": 0.41}, "C12": {"Vzz_1e21_V_per_m2": -3.56, "asymmetry": 0.64}, "C13": {"Vzz_1e21_V_per_m2": 2.64, "asymmetry": 0.28}, "C14": {"Vzz_1e21_V_per_m2": 4.23, "asymmetry": 0.24}, "C15": {"Vzz_1e21_V_per_m2": 3.18, "asymmetry": 0.2}, "C16": {"Vzz_1e21_V_per_m2": 2.88, "asymmetry": 0.18}, "C17": {"Vzz_1e21_V_per_m2": 4.35, "asymmetry": 0.2}, "H1": {"Vzz_1e21_V_per_m2": 2.57, "asymmetry": 0.07, "isotope": "2H", "quadrupole_coupling_size_MHz": 0.177, "highest_NQR_line_MHz": 0.136}, "H2": {"Vzz_1e21_V_per_m2": 2.85, "asymmetry": 0.06, "isotope": "2H", "quadrupole_coupling_size_MHz": 0.197, "highest_NQR_line_MHz": 0.15}, "H3": {"Vzz_1e21_V_per_m2": 2.79, "asymmetry": 0.02, "isotope": "2H", "quadrupole_coupling_size_MHz": 0.192, "highest_NQR_line_MHz": 0.145}, "H4": {"Vzz_1e21_V_per_m2": 2.85, "asymmetry": 0.06, "isotope": "2H", "quadrupole_coupling_size_MHz": 0.197, "highest_NQR_line_MHz": 0.151}, "H5": {"Vzz_1e21_V_per_m2": 2.9, "asymmetry": 0.06, "isotope": "2H", "quadrupole_coupling_size_MHz": 0.201, "highest_NQR_line_MHz": 0.153}, "H6": {"Vzz_1e21_V_per_m2": 2.88, "asymmetry": 0.05, "isotope": "2H", "quadrupole_coupling_size_MHz": 0.199, "highest_NQR_line_MHz": 0.152}, "H7": {"Vzz_1e21_V_per_m2": 2.87, "asymmetry": 0.1, "isotope": "2H", "quadrupole_coupling_size_MHz": 0.198, "highest_NQR_line_MHz": 0.154}, "H8": {"Vzz_1e21_V_per_m2": 2.9, "asymmetry": 0.09, "isotope": "2H", "quadrupole_coupling_size_MHz": 0.2, "highest_NQR_line_MHz": 0.154}, "H9": {"Vzz_1e21_V_per_m2": 2.84, "asymmetry": 0.03, "isotope": "2H", "quadrupole_coupling_size_MHz": 0.196, "highest_NQR_line_MHz": 0.148}, "H10": {"Vzz_1e21_V_per_m2": 2.82, "asymmetry": 0.02, "isotope": "2H", "quadrupole_coupling_size_MHz": 0.195, "highest_NQR_line_MHz": 0.147}, "H11": {"Vzz_1e21_V_per_m2": 2.66, "asymmetry": 0.08, "isotope": "2H", "quadrupole_coupling_size_MHz": 0.184, "highest_NQR_line_MHz": 0.142}, "H12": {"Vzz_1e21_V_per_m2": 2.88, "asymmetry": 0.07, "isotope": "2H", "quadrupole_coupling_size_MHz": 0.199, "highest_NQR_line_MHz": 0.153}, "H13": {"Vzz_1e21_V_per_m2": 2.7, "asymmetry": 0.03, "isotope": "2H", "quadrupole_coupling_size_MHz": 0.187, "highest_NQR_line_MHz": 0.142}, "H14": {"Vzz_1e21_V_per_m2": 2.9, "asymmetry": 0.04, "isotope": "2H", "quadrupole_coupling_size_MHz": 0.2, "highest_NQR_line_MHz": 0.152}, "H15": {"Vzz_1e21_V_per_m2": 2.87, "asymmetry": 0.06, "isotope": "2H", "quadrupole_coupling_size_MHz": 0.198, "highest_NQR_line_MHz": 0.152}, "O1": {"Vzz_1e21_V_per_m2": 16.4, "asymmetry": 0.59, "isotope": "17O", "quadrupole_coupling_size_MHz": 10.1, "highest_NQR_line_MHz": 2.87}, "O2": {"Vzz_1e21_V_per_m2": -16.7, "asymmetry": 0.08, "isotope": "17O", "quadrupole_coupling_size_MHz": 10.4, "highest_NQR_line_MHz": 3.1}, "Br": {"Vzz_1e21_V_per_m2": 73.3, "asymmetry": 0.08, "Vzz_axis": "towards a neighbouring C", "isotope": "79Br", "quadrupole_coupling_size_MHz": 547, "highest_NQR_line_MHz": 274}}}, "ground_state": {"method": "r²SCAN+rVV10", "program": "dft", "energy_above_hull_meV_per_atom": 203, "magnetic_order": "none"}, "notes_on_the_results": {"notes": ["Among the atoms of Br, Vzz lies along 2 different directions.", "By Löwdin's projections, Br's p orbital along the axis of Vzz holds 1.21 electrons, and the two across it 1.94 each on average. These counts move charge from anions to cations, so they compare only between sites with like neighbours, and to about 0.03 electron. In our tests such counts followed large changes of a gradient, but not always those of about 10%."]}, "run_times": {"this_property": ["r²SCAN+rVV10 single point with electric field gradients (70 atoms, 60 k-points): 41 s on 16 vCPUs (Intel Xeon).", "r²SCAN+rVV10 single point (70 atoms, 60 k-points): 67 s on 16 vCPUs (Intel Xeon).", "Together these used 29 vCPU-minutes."]}}